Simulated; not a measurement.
{"formula": "Li2NbBr6", "space_group": "R-3", "property": "band gap", "method": {"name": "HSE06, without phonons or spin–orbit coupling", "program": "dft", "known_error": "In our one test on a magnet of a 4d or 5d metal HSE06's gap was about 2 eV wider than the measured one, and in 44 magnetic insulators of 3d metals it missed by 0.7 eV on average."}, "notes": ["The least direct gap is taken within one spin.", "HSE06's band edges were sought on its k-mesh, at points where the ground state's bands lie at or near their edges, and where its own levels pointed to a narrower gap. So a place that symmetry doesn't fix is usually taken from those bands, and is only rough.", "An atomic sphere holds only a third to three quarters of a 4d or 5d ion's spin.", "Coordinates of k are in the reciprocal axes of the conventional cell.", "The remaining notes are on the crystal's structure and ground state.", "r²SCAN+rVV10 can choose the wrong magnetic order, or give one to a crystal that really has none."], "caution": "The crystal's structure or ground state is in some doubt; see the notes after the results.", "structure": {"cell": {"a": 6.594, "c": 18.497}, "sites": [["Li", "6c", 0, 0, 0.3326], ["Nb", "3a", 0, 0, 0], ["Br", "18f", 0.0018, 0.3203, 0.0811]], "relaxed_in": "r²SCAN+rVV10", "starting_structure": "a calculated one, made by putting other elements into a structure from the Materials Project or the Crystallography Open Database and relaxing it with the learned potential PET-OMat"}, "values": {"band_gap_eV": 1.31, "gap_type": "indirect, but nearly direct", "valence_top_at": "near k = (0.41, 0.02, 1.1)", "conduction_bottom_at": "zone-boundary point k = (0.5, 0, 0.5)", "least_direct_gap_eV": 1.32, "least_direct_gap_at": "zone-boundary point k = (0.5, 0, 0.5)", "sizes_of_the_largest_moments_within_atomic_spheres_μB": {"Nb": 0.7}}, "ground_state": {"method": "r²SCAN+rVV10", "program": "dft", "energy_above_hull_meV_per_atom": 16, "band_gap_eV": 0.25, "magnetic_order": "ferromagnetic", "kind_of_order_is_decided_in_this_method": false}, "notes_on_the_results": {"notes": ["At their nearest, the two edges' k-points lie 0.22 Å⁻¹ apart.", "Both edges belong to the majority spin.", "The remaining notes are on the crystal's structure and ground state.", "The magnetic order is undecided, since the lowest states are too close to rank with confidence.", "A distortion to a lower symmetry strains the crystal by up to 0.5% and shifts atoms by up to 0.02 Å, which is averaged out in the structure that is given."]}, "run_times": {"this_property": ["HSE06 single point with band energies, 2 runs (9 atoms, 48 k-points, spin-polarised): 59 s (bands at 6 k-points) and 72 s (bands at 14 k-points) on 16 vCPUs (Intel Xeon)."]}}